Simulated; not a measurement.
{"formula": "Y2FeIn", "space_group": "P4/mmm", "property": "electric field gradients and quadrupole couplings", "method": {"name": "r²SCAN", "program": "dft", "known_error": "In our tests on 74 crystals, none a known magnet or with a U, 83 quadrupole couplings lay typically 10% from the measured ones, but small ones can be far off, and in four salts with nearly degenerate d orbitals Fe's Mössbauer splittings were mostly 1.6 to 3 times too large."}, "notes": ["The gradients are for atoms at rest. Vzz is the tensor's principal value of largest size. A coupling is the size of eQVzz/h, for the isotope's tabulated quadrupole moment Q (Stone, IAEA, INDC(NDS)-0833, 2021).", "Spin–orbit coupling is left out, which can move the gradients at and beside In. In our tests it moved some heavy elements' by next to nothing, and Bi's in Bi₂Se₃ by over half.", "The gradients are those of the magnetic state, whose order, uneven filling of the orbitals or slight distortion can give a site a gradient or an asymmetry that the structure's symmetry forbids. Where it makes a site's atoms differ, the largest is given. An NQR line leaves out the hyperfine field of that order, which would split it.", "The remaining notes are on the crystal's structure and ground state.", "r²SCAN puts the magnetic metals Cr, Fe and Co too low in energy beside many of their compounds, so one that has been made can seem unstable, most of all where that element is among its competing phases.", "r²SCAN can give a metal moments that are too large, or that the real one lacks, and can choose the wrong order."], "caution": "Some of these results are doubtful; see the notes after them.", "values": {"sites": {"Y": {"Vzz_1e21_V_per_m2": 0.96, "asymmetry": 0.0}, "Fe": {"Vzz_1e21_V_per_m2": -6.21, "asymmetry": 0.0}, "In": {"Vzz_1e21_V_per_m2": -10.3, "asymmetry": 0.0, "Vzz_axis": "along c", "isotope": "115In", "quadrupole_coupling_size_MHz": 193, "highest_NQR_line_MHz": 32.1}}}, "structure": {"cell": {"a": 3.54, "c": 7.658}, "sites": [["Y", "2g", 0, 0, 0.2255], ["Fe", "1c", 0.5, 0.5, 0], ["In", "1d", 0.5, 0.5, 0.5]], "relaxed_in": "r²SCAN", "starting_structure": "a guess, made by putting other elements into a structure that a learned potential had relaxed, and scaling its cell"}, "ground_state": {"method": "r²SCAN", "program": "dft", "energy_above_hull_meV_per_atom": 168, "magnetic_order": "ferromagnetic"}, "notes_on_the_results": {"notes": ["By Löwdin's projections, In's p orbital along the axis of Vzz holds 0.97 electrons, and the two across it 0.75 each on average. These counts move charge from anions to cations, so they compare only between sites with like neighbours, and to about 0.03 electron. In our tests such counts followed large changes of a gradient, but not always those of about 10%.", "At Y and Fe, a coarser mesh of k-points may change the gradient by up to a quarter, or by 0.04 × 10²¹ V/m² where it is small."]}, "run_times": {"this_property": ["r²SCAN single point with electric field gradients, 2 runs (4 atoms, spin-polarised): 44 s (4,046 k-points) and 1.7 min (10,240 k-points) on 16 vCPUs (AMD EPYC).", "r²SCAN single point (4 atoms, 2,704 k-points, spin-polarised): 6.8 min on 4 vCPUs (AMD EPYC).", "Together these used 66 vCPU-minutes."]}}